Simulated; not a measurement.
{"formula": "La3AsO3", "space_group": "C2/m", "property": "refractive index and optical absorption", "method": {"name": "r²SCAN by independent particles, moved to HSE06's gap, without excitons, local fields, phonons or spin–orbit coupling", "program": "dft", "known_error": "In our tests on 54 crystals with direct gaps over 1.2 eV, it missed the refractive index measured below the gap by 3% on average, while Abbe numbers were about a quarter too high, and absorption near the edge was often only half the measured."}, "notes": ["r²SCAN misplaces the f levels of La, so the transitions from or to them are unreliable.", "The onsets share the error of HSE06's gap. In our tests on 150 semiconductors to which it gave 1 to 4 eV, HSE06 missed the measured gap by 0.3 eV on average, and was up to about 1 eV too narrow in ionic ones.", "Coordinates of k are in the reciprocal axes of the conventional cell.", "The remaining notes are on the crystal's structure and ground state.", "The gap in r²SCAN is typically 20 to 30% too narrow, by our tests."], "values": {"refractive_index_at_long_wavelengths": 2.61, "electronic_permittivity": 6.81, "refractive_index_at_589_nm": 3.04, "refractive_index_at_589_nm_by_polarisation": {"at 9° from a": 2.75, "nearly perpendicular to the ab plane": 2.92, "along b": 3.45}, "birefringence_at_long_wavelengths": 0.272, "birefringence_at_589_nm": 0.701, "abbe_number": null, "onset_of_direct_absorption_at_1_per_μm_eV": 1.84, "onset_above_band_gap_eV": 0.14, "onset_of_direct_absorption_at_10_per_μm_eV": 2.21, "direct_absorption_at_589_nm_per_μm": 7.0, "efficiency_of_an_ideal_solar_cell_0.5_μm_thick_by_direct_absorption_percent": 24.0}, "structure": {"cell": {"a": 13.771, "b": 4.002, "c": 12.224, "beta": 118.62}, "sites": [["La", "4i", 0.1158, 0, 0.4491], ["La", "4i", 0.1271, 0, 0.8874], ["La", "4i", 0.3405, 0, 0.7902], ["As", "4i", 0.3749, 0, 0.317], ["O", "4i", 0.0657, 0, 0.2082], ["O", "4i", 0.3114, 0, 0.587], ["O", "4i", 0.3384, 0, 0.9902]], "relaxed_in": "r²SCAN", "starting_structure": "a calculated one from the Open Quantum Materials Database"}, "ground_state": {"method": "r²SCAN", "program": "dft", "energy_above_hull_meV_per_atom": 26, "magnetic_order": "none"}, "notes_on_the_results": {"notes": ["Every transition is moved up by 0.40 eV, which makes the least direct gap 1.80 eV, as in HSE06. The band gap in HSE06 is 1.69 eV, and without phonons nothing is absorbed between the two.", "The transition across r²SCAN's least direct gap, at the zone-boundary point k = (1, 0, 0), is weak: its Kane energy 2|p|²/m is 0.76 eV, as a mean over polarisations. The first transition at that point whose mean Kane energy is 1 eV or more lies 0.10 eV higher.", "Some polarisation reaches 1 per μm at 1.80 eV, and at 2.54 eV all of them do, a spread of 0.74 eV. The first polarisation lies along b and the last nearly perpendicular to the bc plane, 90° apart.", "Up to 9 eV, the mean ε₂, smoothed, has peaks of 3.0 at 2.3 eV, 6.3 at 3.3 eV, 7.4 at 4.4 eV and 6.1 at 6.6 eV.", "Light of 589 nm lies above the direct gap, so the index there is the real part of a complex one, which we haven't tested and which can change fast with the wavelength. The mean index doesn't rise from 656 nm to 486, where it is 3.12 and 2.86, so it has no Abbe number.", "The mean indices, the absorption, its onsets and the efficiency are from n and k averaged over the three principal polarisations, whose permittivities are the eigenvalues of the complex tensor. The electronic permittivity is the mean of those eigenvalues in the static limit, and so needn't be the mean index squared. At 589 nm the three polarisations have indices of 2.75, 2.92 and 3.45, and coefficients 4πk/λ of 0.22, 0.32 and 20 per μm. The onsets that are given for single polarisations are for linear ones, which needn't be these. Where the polarisations differ much, a real film or powder can be far from their mean, depending on its grains' size and orientation.", "Sunlight (AM1.5G) offers 22.7 mA/cm² above the band gap of 1.69 eV, of which a film 500 nm thick on a mirror, with no reflection at its front, absorbs 18.8 by direct transitions. With only the radiative loss of a perfect absorber with that gap, a film's efficiency would be 24.0%."]}, "run_times": {"this_property": ["HSE06 single point with band energies (14 atoms, 54 k-points, bands at 4 k-points): 37 s on 16 vCPUs (AMD EPYC).", "r²SCAN single point with independent-particle optics, 2 runs (14 atoms, 81 k-points): 31 s (1 k-point for the optics, 93 empty bands) and 26 min (129 empty bands) on 4 vCPUs (AMD EPYC).", "Together these used 2.0 vCPU-hours."]}}